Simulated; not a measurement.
{"formula": "TiSb2", "space_group": "Pnma", "property": "electric field gradients and quadrupole couplings", "method": {"name": "r²SCAN", "program": "dft", "known_error": "In our tests on 74 crystals, 83 quadrupole couplings of various elements lay typically 10% from the measured ones, and within 25% four times in five, though small ones can be far off."}, "notes": ["The gradients are for atoms at rest. Vzz is the tensor's principal value of largest size. A coupling is the size of eQVzz/h, for the isotope's tabulated quadrupole moment Q (Stone, IAEA, INDC(NDS)-0833, 2021). A site's number counts its element's sites in the structure's order.", "Spin–orbit coupling is left out, which can move the gradients at and beside Sb. In our tests it moved some heavy elements' by next to nothing, and Bi's in Bi₂Se₃ by over half."], "caution": "Some of these results are doubtful; see the notes after them.", "structure": {"cell": {"a": 7.313, "b": 3.904, "c": 9.229}, "sites": [["Ti", "4c", 0.2447, 0.25, 0.1604], ["Sb", "4c", 0.0589, 0.25, 0.8508], ["Sb", "4c", 0.137, 0.25, 0.4532]], "relaxed_in": "r²SCAN", "starting_structure": "a guess, made by putting other elements into a known structure and scaling its cell"}, "values": {"sites": {"Ti": {"Vzz_1e21_V_per_m2": -2.62, "asymmetry": 0.27, "isotope": "49Ti", "quadrupole_coupling_size_MHz": 15.7, "highest_NQR_line_MHz": 3.33}, "Sb1": {"Vzz_1e21_V_per_m2": 8.78, "asymmetry": 0.4, "Vzz_axis": "at 59° to its shortest bond (to Ti)", "isotope": "121Sb", "quadrupole_coupling_size_MHz": 115, "highest_NQR_line_MHz": 33.6}, "Sb2": {"Vzz_1e21_V_per_m2": -26.8, "asymmetry": 0.46, "Vzz_axis": "at 33° to its shortest bond (to Ti)", "isotope": "121Sb", "quadrupole_coupling_size_MHz": 351, "highest_NQR_line_MHz": 102}}}, "ground_state": {"method": "r²SCAN", "program": "dft", "energy_above_hull_meV_per_atom": 66, "magnetic_order": "none"}, "notes_on_the_results": {"notes": ["By Löwdin's projections, Sb1's p orbital along the axis of Vzz holds 1.14 electrons, and the two across it 1.21 each on average; Sb2's p orbital along the axis of Vzz holds 1.32 electrons, and the two across it 1.03 each on average. These counts move charge from anions to cations, so they compare only between sites with like neighbours, and to about 0.03 electron. In our tests such counts followed large changes of a gradient, but not always those of about 10%.", "At Ti, a coarser mesh of k-points may change the gradient by up to a quarter, or by 0.04 × 10²¹ V/m² where it is small.", "The remaining notes are on the crystal's structure and ground state.", "The crystal lies 66 meV per atom above another structure of this formula, a measured one (COD 8100156) in space group I4/mcm."]}, "run_times": {"this_property": ["r²SCAN single point with electric field gradients (12 atoms, 720 k-points): 19 s on 16 vCPUs (Intel Xeon).", "r²SCAN single point with electric field gradients (12 atoms, 320 k-points): 49 s on 4 vCPUs (Intel Xeon).", "r²SCAN single point (12 atoms, 320 k-points): 95 s on 4 vCPUs (Intel Xeon).", "Together these used 15 vCPU-minutes."]}}